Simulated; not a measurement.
{"formula": "KCoScBr6", "space_group": "C2", "property": "orbital make-up of the electronic states", "method": {"name": "r²SCAN+U+rVV10 (U = 2.3 eV on Co), with Löwdin's projections of the states", "program": "our DFT code", "known_error": "In our tests on eleven compounds of Cr to Ni, VASP's U, which acts on other orbitals than our DFT code's, gave the d states 1 to 9 points more of the valence edge, in one made the lowest empty state another band's, and moved the d states' centre up by up to 0.4 eV and the anion's p down by up to 0.6 in the five where those were compared, while another choice of orbitals often changes a share by 10 to 60% of itself."}, "notes": ["Our DFT code projects the states on free atoms' orbitals, made orthogonal by Löwdin's method, and our own script averages over energy, so counts and shares are approximate.", "A shell's centre is the mean energy of the middle 80% of its filled states, over all its element's atoms, and its marks are the means around their 10% and 90% points. Its count includes its share of the bonds, so a formally empty shell has one too.", "Energies are from the valence-band top, and states are counted down to −12 eV, or −17 for K 3p, Sc 3d and Br 4p. A shell may have gaps between its marks, so its centre is a mean and needn't be a level. Weight in a distant band can pull a mark far out, and the centre too.", "The U lowers the filled states of the shell that it acts on and raises the empty ones, so these figures depend on its size.", "The shares of the highest filled and the lowest empty state are means over any states that are degenerate with them. Those within 0.3 eV can differ, since a flatter band nearby can outweigh that state.", "The rest of the states lies in shells that aren't named, such as most elements' outer s, or in no orbital, as between the atoms. Most metals' empty p shells aren't projected on, so their neighbours' counts and shares take in part of that weight.", "The d shell of Sc is wide enough to take in part of the neighbours' states, so its weight in the filled states can be too high.", "These states are calculated without spin–orbit coupling, which would split Br 4p.", "The remaining notes are on the crystal's structure and ground state.", "The crystal's structure is within 0.1 Å of space group P312.", "In our tests on five chlorides and bromides, the gap in r²SCAN with a U was up to 1.5 eV too narrow.", "r²SCAN+U+rVV10 can choose the wrong magnetic order, or give one to a crystal that really has none.", "With a U, an order of the d orbitals can distort a crystal far more than it really does."], "caution": "The crystal's structure or ground state is in some doubt; see the notes after the results.", "values": {"filled_shells": {"K 3p": {"electrons_per_atom": 6.0, "centre_eV": -11.95, "lower_mark_eV": -12.0, "upper_mark_eV": -11.9}, "Co 3d": {"electrons_per_atom": 7.3, "centre_eV": -3.16, "lower_mark_eV": -4.6, "upper_mark_eV": -0.7}, "Sc 3d": {"electrons_per_atom": 1.5, "centre_eV": null, "lower_mark_eV": null, "upper_mark_eV": -0.9}, "Br 4p": {"electrons_per_atom": 5.5, "centre_eV": -1.51, "lower_mark_eV": -3.1, "upper_mark_eV": -0.4}}, "shares_within_0.3_eV_of_the_valence_band_top_percent": {"Br 4p": 88, "Co 3d": 10, "the rest": 1}, "shares_within_0.3_eV_of_the_conduction_band_bottom_percent": {"Co 3d": 91, "Sc 3d": 4, "Br 4p": 3, "the rest": 2}, "shares_of_the_highest_filled_state_percent": {"Br 4p": 88, "Co 3d": 11, "the rest": 1}, "shares_of_the_lowest_empty_state_percent": {"Co 3d": 90, "Sc 3d": 5, "Br 4p": 3, "the rest": 2}}, "structure": {"cell": {"a": 6.771, "b": 11.768, "c": 7.027, "beta": 90.19}, "sites": [["K", "2a", 0, 0, 0], ["Co", "2b", 0, 0.6665, 0.5], ["Sc", "2b", 0, 0.3336, 0.5], ["Br", "4c", 0.1259, 0.5023, 0.7177], ["Br", "4c", 0.1805, 0.8145, 0.714], ["Br", "4c", 0.1884, 0.1838, 0.7156]], "relaxed_in": "r²SCAN+U+rVV10 (U = 2.3 eV on Co)", "starting_structure": "a calculated one from the Alexandria database"}, "ground_state": {"method": "r²SCAN+U+rVV10", "program": "our DFT code", "energy_above_hull_meV_per_atom": 27, "magnetic_order": "antiferromagnetic", "kind_of_order_is_decided_in_this_method": false}, "notes_on_the_results": {"notes": ["Part of Sc 3d lies far down, among the s bands, which pull its lower mark down to −9.2 eV, and can pull its centre too, which comes out at −2.15 eV, so neither is given as a value.", "The highest energy at which K 3p holds most of the states is −11.89 eV, and the next band begins 7.20 eV above that.", "The remaining notes are on the crystal's structure and ground state.", "The crystal's relaxation began in space group P312 with 9 atoms in the primitive cell, and didn't keep that symmetry.", "The magnetic order is undecided, since the lowest states are too close to rank with confidence.", "The gap depends on the order: in r²SCAN+U+rVV10 and on the same k-points, another state, with a net moment of 3.0 μB per formula unit, has a gap that is 0.07 eV narrower.", "The electrons with a U may settle in several states, and this is the lowest that a search found in this cell."]}, "run_times": {"this_property": ["Our DFT code, r²SCAN+U+rVV10 single point with density of states (18 atoms, 48 k-points, 320-point k-mesh for the density of states, spin-polarised): 3.9 min on 16 vCPUs (Intel Xeon)."]}}